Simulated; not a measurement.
{"material": "amorphous SiO₂/largely crystalline HfO₂ with an oxide layer of 50% Mo and 50% Zr", "family": "dipole layers between amorphous silica and largely crystalline hafnia", "design": {"dopant": "Zr", "codopant": "Mo", "share": 50}, "added_cations_1e14_per_cm2": {"Mo": 3.63, "Zr": 3.63}, "method": "Learned potentials made this structure. NEP89 quenched the two films, and PET-MAD relaxed them, and then, with every mass set to 25 u, melted the middle of the stack at 5000 K, held it at 3200 K for 4.5 ps, cooled it to 1400 K in 9 ps and then to 100 K, and relaxed it. r²SCAN at 500 eV (PAW, Γ point, dipole correction) then relaxed it for up to 12 steps, towards 0.12 eV/Å. Atoms tagged 0 stayed where the potentials put them, and those tagged 2 moved as one body. The undoped stacks' and crystalline oxides' values were calculated beforehand in the DFT code, with the same PAW files. A threshold shift is the vacuum step of a blank, which is the same stack with a layer of HfO₂, less this stack's.", "check_against_measurements": "This method missed its check: for six elements, differences between mean shifts were 0.32 V off, where 0.25 was allowed and predicting no change gives 0.44. That supports a large change's direction, and not its size. The other quantities are unchecked. No measured shift was compared for Mo. No measured shift was compared for Zr.", "limits": "There is no silicon channel, gate metal or fixed charge, and the layer was put at the interface by hand. The potentials have no explicit long-range electrostatics. PET-MAD's energies favour large dipoles more than r²SCAN's do, so it probably exaggerates differences between layers. The slab's free faces can set its gap. The melt's height is fixed by an assumed volume for each oxide, which the added thickness mostly repeats.", "note": "This is one small glass. Its step scatters from glass to glass by 0.6 to 1.2 V, depending on the layer, so only the mean of many is a prediction. A state's shares are as the DFT code divides it among the atoms, and another division would give other shares.", "zero_of_the_shifts": "The blank only adds HfO₂ to HfO₂, which should shift nothing, yet its vacuum step lies 0.26 ± 0.05 V from that of the stack with no layer, for an unknown cause. So the zero of these shifts is unsure by about that much, and those from the blank were mostly more negative than the measured ones. This layer's mean shift is negative from the blank and positive from the stack with no layer, so the calculation doesn't show which way it moves a threshold.", "threshold_shift_of_all_cells_V": {"mean": -0.153, "standard_error": 0.071, "cells": 123, "mean_from_the_stack_with_no_layer": 0.115}, "r2SCAN": {"vacuum_step_hafnia_less_silica_eV": -1.071, "slab_gap_eV": 2.169, "highest_filled_state_shares": {"Si": 0.0, "O": 0.93, "Hf": 0.07, "Zr": 0.01, "Mo": 0.0}, "lowest_empty_state_shares": {"Si": 0.01, "O": 0.36, "Hf": 0.02, "Zr": 0.03, "Mo": 0.59}, "threshold_shift_V": -0.95, "largest_force_left_eV_per_angstrom": 0.463, "dopants": {"Mo": {"effective_coordination_number": 4.36, "oxygen_bond_angstrom": 1.818, "share_of_its_oxygens_on_Si": 0.11, "share_of_its_oxygens_on_Hf": 0.42}, "Zr": {"effective_coordination_number": 5.55, "oxygen_bond_angstrom": 2.097, "share_of_its_oxygens_on_Si": 0.1, "share_of_its_oxygens_on_Hf": 0.55}}, "Si_O_Si_bridges": 46, "oxygens_on_one_Si": 4, "O_O_bonds": 0}, "structure_from_the_learned_potentials": {"cell_angstrom": [10.5, 10.5, 30.0], "elements": "Si O O Si O O Si O O O O O O O O O O O Si Si O Si O O O O Si Si O O Si O O Si Si O Si O Si Si O O O O Si Si O O O O O O O Si Si O O O Si Si Si O O Si O O O Si O O O Si O Hf Hf O Hf O O O Hf O O Hf O O O O O O Hf Hf Hf O O O O Hf O Hf Hf O O Hf Hf O O Hf O Hf Hf O Hf O Hf O Hf O O O O O Hf O O Hf O O O Hf O O O O O O O O O O O Hf O Hf O O O Zr O Mo Mo O Zr O O Mo Mo O O O Zr O O O O O O O Zr O O O", "tags": "1101100101110010011011110110010001000101000001111001001000110110100010101112221221122122211212112222111212211222211211112211221211212112212211121111111111111111111111111111", "positions_angstrom": [[3.893, 10.033, 11.487], [3.45, 6.767, 9.8], [6.627, 9.704, 5.441], [7.96, 2.002, 13.232], [7.086, 6.158, 12.75], [6.718, 4.893, 7.635], [4.509, 2.993, 8.348], [5.877, 2.946, 9.226], [7.6, 8.615, 7.733], [0.287, 0.362, 12.751], [4.891, 6.631, 11.957], [6.937, 10.022, 9.996], [5.556, 5.339, 5.298], [1.045, 4.351, 5.959], [4.075, 9.808, 9.896], [8.348, 3.036, 8.298], [1.243, 9.675, 5.572], [7.614, 4.694, 10.211], [0.785, 5.876, 11.024], [0.204, 8.68, 6.348], [3.396, 8.574, 11.954], [6.787, 10.186, 11.614], [2.734, 0.516, 11.95], [0.594, 7.07, 9.941], [4.457, 6.346, 7.417], [7.881, 0.742, 12.199], [3.392, 7.062, 11.394], [7.862, 9.688, 6.518], [9.864, 2.401, 6.261], [1.356, 4.494, 10.4], [4.021, 10.445, 8.458], [7.293, 3.114, 5.85], [2.915, 6.08, 5.325], [0.657, 3.121, 9.892], [3.371, 5.82, 8.48], [4.822, 3.277, 6.769], [7.117, 3.914, 8.879], [9.662, 3.177, 10.491], [1.555, 5.878, 6.214], [6.502, 7.175, 11.666], [3.652, 4.265, 8.898], [3.831, 10.454, 5.337], [1.917, 5.953, 7.795], [3.85, 1.557, 8.547], [6.113, 4.17, 6.296], [1.196, 0.429, 11.425], [6.769, 7.361, 10.052], [9.804, 5.504, 11.645], [5.285, 0.164, 12.014], [1.891, 1.73, 6.19], [5.171, 9.845, 7.476], [1.177, 1.731, 10.478], [8.015, 0.734, 7.006], [0.844, 2.901, 6.695], [8.775, 4.272, 11.282], [9.223, 9.119, 5.84], [2.683, 10.059, 7.622], [0.941, 3.118, 8.308], [0.136, 8.573, 9.538], [7.559, 8.64, 9.361], [2.395, 0.167, 6.135], [2.036, 6.363, 11.98], [6.874, 8.68, 12.214], [8.362, 2.306, 6.827], [0.934, 9.644, 10.456], [4.749, 7.971, 5.418], [0.517, 7.113, 5.957], [4.431, 6.442, 5.803], [9.072, 8.626, 9.912], [0.293, 8.938, 7.956], [8.081, 3.431, 12.5], [5.069, 9.499, 5.877], [10.078, 10.406, 16.976], [3.949, 3.891, 19.362], [5.535, 6.097, 14.198], [3.788, 9.087, 22.883], [4.905, 7.339, 23.172], [6.27, 0.336, 24.644], [0.057, 7.328, 21.062], [3.786, 5.593, 22.883], [4.903, 0.338, 23.169], [0.163, 5.376, 18.933], [5.412, 3.732, 20.974], [7.568, 9.082, 24.272], [3.788, 2.09, 22.881], [8.126, 2.364, 19.661], [9.038, 5.585, 22.883], [6.314, 2.082, 22.685], [8.713, 0.332, 24.694], [1.252, 4.2, 16.285], [9.377, 0.502, 19.14], [2.32, 9.086, 24.276], [9.376, 3.929, 19.039], [3.464, 3.84, 24.695], [5.061, 4.024, 14.163], [5.255, 5.443, 19.14], [8.712, 3.83, 24.693], [4.902, 3.841, 23.169], [8.717, 7.334, 24.7], [7.565, 2.081, 24.27], [1.264, 2.202, 20.558], [5.024, 2.006, 19.048], [1.352, 7.563, 16.948], [2.317, 2.088, 24.271], [6.523, 6.161, 17.588], [1.021, 3.838, 24.645], [9.039, 9.082, 22.883], [1.252, 8.905, 20.604], [6.669, 10.26, 16.488], [10.157, 7.334, 23.175], [10.153, 3.833, 23.17], [1.068, 9.077, 22.692], [7.568, 5.583, 24.272], [10.304, 0.465, 20.936], [6.505, 8.959, 20.558], [3.469, 7.34, 24.702], [6.385, 1.933, 20.531], [0.072, 9.281, 18.959], [2.488, 3.894, 20.809], [5.227, 0.32, 21.074], [6.316, 9.08, 22.688], [6.276, 7.334, 24.646], [1.294, 5.689, 20.512], [2.552, 7.363, 20.752], [6.271, 3.837, 24.644], [2.317, 5.589, 24.275], [2.493, 8.877, 18.792], [1.064, 2.082, 22.687], [10.338, 3.789, 20.974], [6.726, 5.949, 20.644], [6.315, 5.584, 22.687], [6.294, 3.028, 16.578], [1.065, 5.582, 22.69], [5.109, 7.261, 21.093], [7.757, 5.142, 19.002], [3.463, 0.34, 24.694], [9.037, 2.081, 22.88], [4.894, 9.257, 19.186], [1.026, 7.333, 24.65], [1.022, 0.338, 24.645], [7.762, 7.477, 21.17], [4.072, 7.346, 19.284], [6.489, 7.511, 19.074], [10.153, 0.332, 23.17], [3.682, 3.996, 17.137], [1.351, 9.572, 15.434], [7.807, 7.701, 16.825], [3.721, 0.33, 19.21], [2.759, 5.675, 18.905], [7.286, 8.914, 15.642], [5.427, 2.641, 15.188], [9.922, 4.642, 14.329], [10.358, 0.178, 14.688], [3.607, 6.127, 14.862], [0.063, 2.15, 18.83], [10.199, 3.493, 15.514], [1.199, 9.32, 17.277], [6.571, 5.579, 15.723], [9.119, 3.698, 16.892], [2.571, 2.35, 18.861], [2.85, 5.89, 16.622], [5.969, 8.11, 14.731], [4.486, 6.923, 17.268], [6.57, 1.752, 14.066], [9.111, 1.977, 14.412], [7.607, 10.447, 19.864], [2.426, 0.337, 17.421], [8.697, 9.484, 14.626], [2.401, 2.401, 16.813], [2.355, 0.364, 20.643], [3.913, 1.74, 15.58], [0.868, 1.906, 15.447]]}, "structure_after_r2SCAN": {"cell_angstrom": [10.5, 10.5, 30.0], "elements": "Si O O Si O O Si O O O O O O O O O O O Si Si O Si O O O O Si Si O O Si O O Si Si O Si O Si Si O O O O Si Si O O O O O O O Si Si O O O Si Si Si O O Si O O O Si O O O Si O Hf Hf O Hf O O O Hf O O Hf O O O O O O Hf Hf Hf O O O O Hf O Hf Hf O O Hf Hf O O Hf O Hf Hf O Hf O Hf O Hf O O O O O Hf O O Hf O O O Hf O O O O O O O O O O O Hf O Hf O O O Zr O Mo Mo O Zr O O Mo Mo O O O Zr O O O O O O O Zr O O O", "tags": "1101100101110010011011110110010001000101000001111001001000110110100010101112221221122122211212112222111212211222211211112211221211212112212211121111111111111111111111111111", "positions_angstrom": [[3.953, 10.02, 11.472], [3.459, 6.762, 9.8], [6.627, 9.704, 5.441], [8.144, 1.974, 13.284], [7.196, 6.087, 12.517], [6.718, 4.893, 7.635], [4.509, 2.993, 8.348], [5.875, 2.949, 9.22], [7.6, 8.615, 7.733], [0.371, 0.087, 12.641], [4.943, 6.608, 11.906], [7.013, 10.059, 9.998], [5.556, 5.339, 5.298], [1.045, 4.351, 5.959], [4.143, 9.785, 9.882], [8.348, 3.036, 8.298], [1.243, 9.675, 5.572], [7.605, 4.675, 10.22], [0.809, 5.852, 11.028], [0.204, 8.68, 6.348], [3.448, 8.568, 11.953], [6.834, 10.184, 11.62], [2.792, 0.536, 11.845], [0.605, 7.018, 9.914], [4.457, 6.346, 7.417], [7.894, 0.743, 12.248], [3.426, 7.052, 11.399], [7.862, 9.688, 6.518], [9.864, 2.401, 6.261], [1.384, 4.456, 10.436], [4.021, 10.445, 8.458], [7.293, 3.114, 5.85], [2.915, 6.08, 5.325], [0.647, 3.111, 9.896], [3.371, 5.82, 8.48], [4.822, 3.277, 6.769], [7.117, 3.914, 8.879], [9.654, 3.214, 10.484], [1.555, 5.878, 6.214], [6.522, 7.171, 11.562], [3.652, 4.265, 8.898], [3.831, 10.454, 5.337], [1.917, 5.953, 7.795], [3.85, 1.557, 8.547], [6.113, 4.17, 6.296], [1.256, 0.348, 11.337], [6.768, 7.388, 9.964], [9.821, 5.521, 11.633], [5.332, 0.154, 12.02], [1.891, 1.73, 6.19], [5.171, 9.845, 7.476], [1.104, 1.692, 10.47], [8.015, 0.734, 7.006], [0.844, 2.901, 6.695], [8.773, 4.299, 11.307], [9.223, 9.119, 5.84], [2.683, 10.059, 7.622], [0.941, 3.118, 8.308], [0.17, 8.525, 9.519], [7.601, 8.67, 9.353], [2.395, 0.167, 6.135], [2.058, 6.371, 11.973], [6.906, 8.653, 12.161], [8.362, 2.306, 6.827], [1.072, 9.578, 10.342], [4.749, 7.971, 5.418], [0.517, 7.113, 5.957], [4.431, 6.442, 5.803], [9.112, 8.62, 9.916], [0.293, 8.938, 7.956], [8.164, 3.416, 12.55], [5.069, 9.499, 5.877], [10.428, 10.047, 16.769], [4.62, 3.373, 19.064], [5.795, 5.931, 14.065], [4.457, 8.597, 22.538], [5.574, 6.848, 22.827], [6.939, -0.155, 24.3], [0.72, 6.841, 20.708], [4.455, 5.102, 22.539], [5.572, -0.153, 22.825], [0.843, 4.904, 18.572], [6.045, 3.202, 20.642], [8.238, 8.591, 23.928], [4.457, 1.599, 22.537], [8.79, 1.883, 19.297], [9.707, 5.094, 22.539], [6.983, 1.591, 22.341], [9.382, -0.159, 24.35], [1.779, 3.78, 16.0], [9.962, 0.104, 18.804], [2.989, 8.595, 23.932], [10.026, 3.494, 18.704], [4.133, 3.349, 24.351], [5.207, 3.814, 14.235], [5.853, 4.942, 18.863], [9.382, 3.34, 24.349], [5.572, 3.35, 22.825], [9.387, 6.843, 24.356], [8.234, 1.59, 23.926], [1.914, 1.703, 20.225], [5.677, 1.492, 18.718], [1.831, 7.098, 16.679], [2.986, 1.598, 23.927], [7.092, 5.545, 17.217], [1.69, 3.348, 24.301], [9.708, 8.591, 22.538], [1.909, 8.418, 20.248], [6.831, 9.852, 16.598], [10.826, 6.843, 22.83], [10.822, 3.342, 22.826], [1.737, 8.586, 22.348], [8.237, 5.092, 23.928], [10.971, 0.025, 20.578], [7.136, 8.453, 20.202], [4.138, 6.85, 24.358], [7.034, 1.399, 20.182], [0.649, 8.808, 18.634], [3.152, 3.388, 20.491], [5.861, -0.185, 20.725], [6.985, 8.589, 22.344], [6.945, 6.843, 24.301], [1.952, 5.203, 20.183], [3.209, 6.888, 20.41], [6.94, 3.346, 24.299], [2.986, 5.098, 23.931], [3.102, 8.385, 18.404], [1.733, 1.591, 22.343], [10.994, 3.312, 20.622], [7.369, 5.47, 20.302], [6.984, 5.093, 22.343], [6.657, 3.386, 16.811], [1.735, 5.092, 22.345], [5.755, 6.793, 20.76], [8.411, 4.66, 18.729], [4.132, -0.151, 24.35], [9.706, 1.59, 22.535], [5.514, 8.741, 18.846], [1.695, 6.842, 24.306], [1.691, -0.153, 24.301], [8.419, 7.004, 20.784], [4.727, 6.833, 18.932], [7.07, 6.952, 18.715], [10.822, -0.158, 22.826], [4.164, 3.522, 16.758], [1.556, 9.125, 15.155], [8.186, 7.349, 16.507], [4.356, -0.19, 18.805], [3.39, 5.166, 18.605], [7.48, 8.654, 15.566], [5.725, 2.706, 15.477], [10.543, 4.349, 13.988], [10.562, -0.144, 14.591], [3.817, 5.893, 14.626], [0.749, 1.736, 18.416], [10.692, 3.184, 15.183], [1.658, 8.853, 16.981], [7.166, 5.344, 15.248], [9.637, 3.47, 16.569], [3.235, 1.831, 18.556], [3.214, 5.465, 16.386], [6.125, 7.894, 14.658], [5.074, 6.311, 16.914], [6.982, 1.842, 14.417], [9.503, 1.821, 14.21], [8.22, 9.993, 19.558], [2.839, -0.162, 17.086], [8.757, 9.42, 14.503], [2.782, 1.925, 16.589], [3.015, -0.144, 20.262], [4.521, 1.336, 15.646], [1.258, 1.52, 15.191]]}, "run_times": ["melt and quench of 2 cells with the learned potential PET-MAD, 64 runs (172 atoms): 2,144 to 6,633 s each on 4 vCPUs (AMD EPYC, Intel Xeon).", "r²SCAN relaxation, 127 runs (172 atoms): 118 to 975 s each on 16 vCPUs (AMD EPYC, Intel Xeon).", "HSE06 single point, 4 runs (172 atoms): 532 to 841 s each on 16 vCPUs (AMD EPYC)."]}